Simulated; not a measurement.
{"formula": "BiMoO4", "space_group": "Cmcm", "property": "magnetic ground state among collinear orders", "method": {"name": "r²SCAN+U (U = 2.7 eV on Mo)", "program": "dft", "known_error": "On oxides and halides with a U in our tests, it told rightly whether a magnet has a net moment or is an antiferromagnet in 158 of 184, missed measured ordered moments by 0.3 μB on average, and gave an order to 10 of 11 that really have none. Its competing phases and elements may have used any of our builds. Put on one zero, their energies agreed within 0.13 meV per atom in nine of ten, but about one magnetic run in fifty ended in another state."}, "notes": ["The moments are spins alone, and a site's is that within a sphere whose radius is about 0.4 of its atom's shortest bond. That holds only a third to three quarters of a 4d or 5d ion's spin.", "A label such as O1 counts that element's sites, in the structure's order.", "The values with spin–orbit coupling rest on a further run, with no atom moved and the spins started along c. All the others leave it out.", "The polarisation is averaged over about 0.1 eV.", "A U can give moments to a compound with one d electron that really has none, as it does the metal SrVO₃, and VO₂, whose ions really pair."], "caution": "Some of these results are doubtful; see the notes after them.", "structure": {"cell": {"a": 3.87, "b": 15.139, "c": 5.595}, "sites": [["Bi", "4c", 0, 0.3076, 0.25], ["Mo", "4c", 0, 0.0834, 0.25], ["O", "4a", 0, 0, 0], ["O", "4c", 0, 0.5907, 0.25], ["O", "8f", 0, 0.1877, 0.0149]], "relaxed_in": "r²SCAN+U (U = 2.7 eV on Mo)", "starting_structure": "a calculated one from the Alexandria database"}, "values": {"magnetic_order": "ferromagnetic", "kind_of_order_is_decided_in_this_method": false, "net_moment_μB_per_formula_unit": 1.0, "magnetisation_T": 0.14, "site_moments_μB": {"Mo": 0.64, "O1": -0.12, "O2": -0.08}, "spin_polarisation_at_fermi_level_percent": 100, "whole_band_gap_of_the_insulating_spin_eV": 2.45, "with_spin_orbit": {"sizes_of_spin_moments_μB": {"Mo": 0.64}, "net_spin_moment_μB_per_formula_unit": 0.99}, "without_it_on_the_same_k_points": {"sizes_of_spin_moments_μB": {"Mo": 0.64}, "net_spin_moment_μB_per_formula_unit": 1.0}, "list_of_orders": [{"order": "parallel spins", "energy_meV_per_magnetic_atom": 0}, {"order": "spins opposed in none of the Mo–Mo pairs at 3.77 Å, none at 3.87 Å and all at 6.08 Å", "energy_meV_per_magnetic_atom": 3.1}, {"order": "spins opposed in half of the Mo–Mo pairs at 3.77 Å, none at 3.87 Å and half at 6.08 Å", "energy_meV_per_magnetic_atom": 41}, {"order": "spins opposed in none of the Mo–Mo pairs at 3.77 Å, all at 3.87 Å and half at 6.08 Å (0.4 μB on Mo)", "energy_meV_per_magnetic_atom": 95}]}, "ground_state": {"method": "r²SCAN+U", "program": "dft", "energy_above_hull_meV_per_atom": 42}, "notes_on_the_results": {"notes": ["By their coarse meshes of k-points, the list's energies can be several meV off.", "In r²SCAN the crystal comes out with no moments instead.", "The magnetic order is undecided, since the lowest states are too close to rank with confidence. One of them has opposed spins and no net moment, and the values are for another. The pairs that O bridges at over 140° are Mo–O–Mo at 3.77 Å (180°) and 3.87 Å (173°).", "This is the lowest state found from nine collinear starts. The list's distances and energies, per Mo, are from rougher runs with fewer k-points, on the structure relaxed from parallel spins. With the full k-points, and relaxed only where that promised a gain, the best other state lies 1.5 meV per Mo higher. The list leaves out further states, from +99 up.", "The electrons with a U may settle in several states, and this is the lowest that a search found in this cell.", "It is a half-metal, with its gap in the minority spin.", "The crystal comes out as a metal with its U, which suits insulators: a U favours moments, and an order of charges or orbitals that would open a gap can be missed."]}}